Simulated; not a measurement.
{"reaction": "NbF5(NHMe2) → NbF5 + HNMe2", "what": "Loss of NHMe2 from (dimethylamine)pentafluoroniobium as a neutral molecule, in the gas", "ligands": {"NHMe2": "dimethylamine"}, "about": "Each species is calculated as one uncharged molecule in vacuum, in its lowest form found, whatever its form in a real solid, liquid or vapour. Molecules are chosen to fill series, and some have never been made.", "series": ["Loss of L from NbF5L as a neutral molecule, in the gas"], "method": {"program": "Our DFT code, in Gaussian basis sets, with all electrons and scalar relativity (X2C).", "structures": "Shapes, conformers and spins were searched with the learned potential OrbMol-v2. The lowest few of each spin were then relaxed in PBE0-D3(BJ), which also gave the harmonic vibrations. That used x2c-TZVPPall on C and H, and the energies' basis on other atoms.", "energies": "Single points on those structures, each with a search for lower electronic states, in x2c-TZVPPall (quadruple zeta from K on) with added diffuse functions, and with no counterpoise correction. Open shells are unrestricted, and so is a singlet where that lowers it. Each species has the spin that is lowest in ωB97M-V, which is the main method. ωB97M(2) is a double hybrid.", "CCSD(T)": "On restricted Hartree–Fock orbitals, in x2c-TZVPPall, plus MP2's change on going to x2c-QZVPPall with added diffuse functions. Hf to Hg instead have cc-pwCVTZ-PP and cc-pwCVQZ-PP, with core potentials. The valence is correlated, with any shells just under it, and the rest is frozen. It isn't extrapolated to a complete basis.", "ωB97M-V in PySCF": "A repeat in a second code, PySCF, on the same structures, in def2-TZVPPD, which has core potentials beyond Kr and otherwise no relativity.", "thermal_terms": "An ideal gas at 1 bar, of rigid rotors with PBE0-D3(BJ)'s unscaled harmonic vibrations. The entropy of modes under about 100 cm⁻¹ is damped by Grimme's formula. Only one conformer counts, so entropies and free energies of floppy molecules are rough. All the methods share these terms, and the spin–orbit shift.", "charges_and_bond_orders": "Intrinsic charges and spin populations come from our DFT code's own form of intrinsic atomic orbitals, and bond orders are Wiberg–Mayer indices in similar orbitals.", "spin_orbit_coupling": "Its shift is that of self-consistent two-component PBE0, in a triple-zeta basis with spin–orbit core potentials on heavy atoms. A light degenerate radical has its first-order lowering instead, and a free F, Cl or Br atom has its hydride's shift plus that lowering (an atom's from our DFT code's built-in PBE atom)."}, "check_against_measurements": "This reaction counts as unchecked, as the check had too few cases like it. On 25 measured binding enthalpies of neutral ligands (mostly CO on transition metals, and amines and ethers on group 13), ωB97M-V is off by a mean of 13 kJ/mol (12%), and misses the marks that were set beforehand.", "check_of_the_search": "Of 139 random reactions that were searched again, with 2.5 times the effort and other random starts, 0 of 263 species and 2 of 32 saddles came out over 4 kJ/mol lower. The largest fall in a barrier was 41 kJ/mol (13%). The reaction enthalpies moved by a mean of 0.1 kJ/mol (0.04%). That leaves out 1 whose repeat hadn't ended.", "products_less_reactants": {"enthalpy_at_298_K_kJ_per_mol": {"ωB97M-V": 134.8, "PBE0-D3(BJ)": 125.5, "r²SCAN-D4": 129.6, "ωB97M(2)": 138.9, "CCSD(T)": 144.4, "ωB97M-V in PySCF": 135.1}, "agreement": "The 6 values agree on its sign. They span 19 kJ/mol, or 14% of ωB97M-V's.", "its_parts_kJ_per_mol": {"ωB97M-V electronic energy": 144.3, "spin–orbit shift": -0.1, "PBE0-D3(BJ) zero-point energy": -10.2, "heating to 298 K": 0.9}, "PBE0-D3(BJ)_entropy_at_298_K_J_per_mol_K": 165, "ωB97M-V_Gibbs_energy_at_1_bar_kJ_per_mol": {"298 K": 85, "500 K": 52, "700 K": 19}, "D3(BJ)_dispersion's_part_of_PBE0's_value_kJ_per_mol": 15.9}, "the_broken_bond_in_PBE0-D3(BJ)": {"ligand": "NHMe2", "distances_Å": {"Nb–N": 2.34}, "bond_order": 0.34, "relaxed_force_constant_N_per_m": 113, "ligand's_intrinsic_charge_e": 0.22, "ligand's_Bader_charge_e": 0.16, "electronic_energy_to_part_the_unrelaxed_fragments_kJ_per_mol": 175, "their_relaxation_afterwards_kJ_per_mol": {"the rest": -36, "the ligand": -3}}, "ceilings_on_the_rate": {"method": "A rough ceiling, as no path was searched: the equilibrium constant, times the rate at which the two products would rejoin if every collision of hard spheres 5 Å across did so, and at most kT/h. A barrier to rejoining, a change of spin or the need to line up makes the real rate lower, perhaps by powers of ten. It's the forward rate alone, in the high-pressure limit, so a small molecule at a reactor's pressure can be far slower, and a surface far faster. The rates aren't checked against measurements, and an error of 10 kJ/mol changes one 8-fold at 300 °C. The methods share their entropies, whose error can be tenfold too, and isn't in the spread.", "200 °C": {"log10_of_the_rate_per_s": {"ωB97M-V": 3.6, "PBE0-D3(BJ)": 4.6, "r²SCAN-D4": 4.2, "ωB97M(2)": 3.2, "CCSD(T)": 2.6}, "spread_across_methods_in_powers_of_ten": 2.1, "in_ωB97M-V": {"set_by": "the products' parting", "ΔH_kJ_per_mol": 133, "log10_of_the_prefactor_of_exp(−ΔH/RT)_per_s": 18.2}}, "300 °C": {"log10_of_the_rate_per_s": {"ωB97M-V": 6.2, "PBE0-D3(BJ)": 7.0, "r²SCAN-D4": 6.6, "ωB97M(2)": 5.8, "CCSD(T)": 5.3}, "spread_across_methods_in_powers_of_ten": 1.7, "in_ωB97M-V": {"set_by": "the products' parting", "ΔH_kJ_per_mol": 131, "log10_of_the_prefactor_of_exp(−ΔH/RT)_per_s": 18.1}}, "400 °C": {"log10_of_the_rate_per_s": {"ωB97M-V": 7.9, "PBE0-D3(BJ)": 8.7, "r²SCAN-D4": 8.3, "ωB97M(2)": 7.6, "CCSD(T)": 7.2}, "spread_across_methods_in_powers_of_ten": 1.5, "in_ωB97M-V": {"set_by": "the products' parting", "ΔH_kJ_per_mol": 130, "log10_of_the_prefactor_of_exp(−ΔH/RT)_per_s": 18.0}}}, "species": [{"species": "NbF5(NHMe2)", "name": "(dimethylamine)pentafluoroniobium", "formula": "C2H7F5NNb", "spin": "singlet", "starts_relaxed": {"by the learned potential": 40, "by DFT, until clearly higher": 2}, "in_PBE0-D3(BJ)": {"bonds_to_the_centre": [{"ligand": "F", "count": 4, "distances_Å": {"Nb–F": 1.869}, "bond_order": 0.79, "relaxed_force_constant_N_per_m": 401, "ligand's_intrinsic_charge_e": -0.48}, {"ligand": "F", "count": 1, "distances_Å": {"Nb–F": 1.846}, "bond_order": 0.84, "relaxed_force_constant_N_per_m": 449, "ligand's_intrinsic_charge_e": -0.44}, {"ligand": "NHMe2", "count": 1, "distances_Å": {"Nb–N": 2.34}, "bond_order": 0.34, "relaxed_force_constant_N_per_m": 113, "ligand's_intrinsic_charge_e": 0.22}], "angles_degrees": {"F–Nb–F": [88, 89, 99, 100, 162], "F–Nb–N": [78, 84, 176]}, "centre's_charge_e": {"intrinsic": 2.15, "Bader": 3.12}, "dipole_moment_D": 4.89, "highest_filled_level_eV": -9.33, "orbital_gap_eV": 6.9, "zero_point_energy_kJ_per_mol": 283.1, "entropy_at_298_K_J_per_mol_K": 450, "strongest_harmonic_infrared_bands_[cm⁻¹,km/mol]": [[670, 573], [688, 86], [704, 235], [1042, 57], [3051, 68]], "atoms_Å": "Nb 0.000 0.000 0.000; F -0.105 -1.719 0.725; F -1.716 0.158 -0.663; F 0.662 1.676 -0.524; F -0.300 0.697 1.716; F 0.838 -0.748 -1.494; C 2.346 -0.991 2.006; N 2.156 -0.035 0.909; C 3.239 -0.121 -0.077; H 3.321 -0.849 2.481; H 1.557 -0.858 2.744; H 2.284 -2.003 1.611; H 2.174 0.900 1.307; H 3.097 0.640 -0.841; H 3.210 -1.099 -0.554; H 4.213 0.016 0.402"}}, {"species": "NbF5", "name": "niobium pentafluoride", "formula": "F5Nb", "spin": "singlet", "starts_relaxed": {"by the learned potential": 16, "by DFT, until clearly higher": 3}, "in_PBE0-D3(BJ)": {"bonds_to_the_centre": [{"ligand": "F", "count": 2, "distances_Å": {"Nb–F": 1.863}, "bond_order": 0.81, "relaxed_force_constant_N_per_m": 434, "ligand's_intrinsic_charge_e": -0.47}, {"ligand": "F", "count": 3, "distances_Å": {"Nb–F": 1.83}, "bond_order": 0.88, "relaxed_force_constant_N_per_m": 471, "ligand's_intrinsic_charge_e": -0.42}], "angles_degrees": {"F–Nb–F": [90, 120, 180]}, "centre's_charge_e": {"intrinsic": 2.21, "Bader": 3.12}, "dipole_moment_D": 0.01, "highest_filled_level_eV": -12.27, "orbital_gap_eV": 8.92, "zero_point_energy_kJ_per_mol": 29.9, "entropy_at_298_K_J_per_mol_K": 344, "strongest_harmonic_infrared_bands_[cm⁻¹,km/mol]": [[220, 48], [253, 23], [704, 383], [741, 467]], "atoms_Å": "Nb 0.000 0.000 0.000; F -0.650 0.677 1.609; F 0.649 -0.676 -1.610; F -0.356 -1.701 0.572; F 1.631 0.759 0.338; F -1.276 0.943 -0.912"}}, {"species": "HNMe2", "name": "dimethylamine", "formula": "C2H7N", "smiles": "CNC", "spin": "singlet"}], "run_times": ["search over shapes, conformers and spins, with the learned potential OrbMol-v2, 3 runs (6 to 16 atoms): 14 to 140 s each on 4 vCPUs (AMD EPYC).", "PBE0-D3(BJ) relaxations and vibrations, in our DFT code (16 atoms): 292 s on 8 vCPUs (AMD EPYC).", "single points in four functionals, with PBE0's charges and bond orders, in our DFT code (16 atoms): 143 s on 8 vCPUs (AMD EPYC).", "PBE0-D3(BJ) relaxations and vibrations, in our DFT code, 2 runs (6 to 10 atoms): 17 to 213 s each on 4 vCPUs (AMD EPYC).", "single points in four functionals, with PBE0's charges and bond orders, in our DFT code, 2 runs (6 to 10 atoms): 28 to 39 s each on 4 vCPUs (AMD EPYC).", "PBE0 single points without and with spin–orbit coupling, in our DFT code (16 atoms): 18 s on 8 vCPUs (AMD EPYC).", "CCSD(T) in a triple-zeta basis, and MP2 in a quadruple-zeta one, in our DFT code (16 atoms): 794 s on 16 vCPUs (AMD EPYC).", "PBE0 single points without and with spin–orbit coupling, in our DFT code, 2 runs (6 to 10 atoms): 4 to 7 s each on 4 vCPUs (AMD EPYC).", "CCSD(T) in a triple-zeta basis, and MP2 in a quadruple-zeta one, in our DFT code, 2 runs (6 to 10 atoms): 11 to 43 s each on 8 vCPUs (AMD EPYC).", "PBE0-D3(BJ) single points of the two unrelaxed fragments, in our DFT code (6 atoms): 7 s on 4 vCPUs (AMD EPYC)."]}